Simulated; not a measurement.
{"formula": "K3V5O14", "space_group": "P31m", "property": "band gap", "method": {"name": "HSE06, without phonons or spin–orbit coupling, but for the values that name the coupling", "program": "dft", "known_error": "In our tests on 25 oxides of early transition metals to which it gave 2 to 4 eV, HSE06 missed the measured gap, mostly an edge of absorption, by 0.4 eV on average, and was usually too wide."}, "structure": {"cell": {"a": 8.645, "c": 5.063}, "sites": [["K", "3c", 0.3909, 0, 0], ["V", "2b", "1/3", "2/3", 0.4677], ["V", "3c", 0.7712, 0, 0.4791], ["O", "2b", "1/3", "2/3", 0.7893], ["O", "3c", 0.1685, 0, 0.4097], ["O", "3c", 0.7512, 0, 0.7929], ["O", "6d", 0.1684, 0.7071, 0.3498]], "relaxed_in": "r²SCAN", "starting_structure": "a measured one from the Crystallography Open Database"}, "values": {"band_gap_eV": 3.53, "gap_type": "indirect", "valence_top_at": "L", "conduction_bottom_at": "Γ", "least_direct_gap_eV": 3.61, "least_direct_gap_at": "Γ", "band_gap_with_spin_orbit_eV": 3.52}, "ground_state": {"method": "r²SCAN", "program": "dft", "energy_above_hull_meV_per_atom": 0, "band_gap_eV": 2.44, "magnetic_order": "none"}, "notes_on_the_results": {"notes": ["The gap with spin–orbit coupling is HSE06's, less the 0.01 eV that the coupling takes from the gap in r²SCAN on this structure."]}, "run_times": {"this_property": ["HSE06 single point with band energies (22 atoms, 45 k-points, bands at 4 k-points): 56 s on 16 vCPUs (AMD EPYC).", "r²SCAN+SOC single point with band energies (22 atoms, 45 k-points, with a search for the band edges over many further k-points): 61 s on 16 vCPUs (AMD EPYC).", "Together these used 31 vCPU-minutes.", "Of these, the runs added for a study of the band edges with spin–orbit coupling (methods run: r²SCAN+SOC) used 16 vCPU-minutes.", "A calculation may also rest on runs that weren't added for it."]}}